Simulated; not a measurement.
{"material": "amorphous Ge₃₅Sb₃₅Se₃₀", "nominal_atomic_percent": {"Ge": 35.0, "Sb": 35.0, "Se": 30.0}, "how_its_cells_were_made": "A learned potential (a NEP) cooled 6 melts of about 100 atoms (starting temperature 1200 K) at 0.7 K/ps, under 0.3 GPa, and another, PET-MAD, annealed them. VASP, in r²SCAN+rVV10 without spin, then relaxed each glass's atoms and volume at 0 K. The melts were cooled under a load, which was chosen to bring six trial glasses near their measured densities. So fast a quench leaves more disorder than a real glass has, and the composition may really crystallise or unmix.", "cell": "Number 5 of 6. One cell's values scatter about the glass's.", "atoms_in_the_cell": {"Ge": 34, "Sb": 34, "Se": 29}, "structure": {"method": "A learned potential's quench, last relaxed in r²SCAN+rVV10 by our DFT code.", "cubic_cell_side_angstrom": 13.966, "positions_angstrom": {"Ge": [[0.18, 2.6, 1.23], [5.27, 7.6, 8.56], [9.3, 6.97, 13.5], [5.61, 1.35, 7.17], [2.07, 1.73, 13.72], [2.15, 0.51, 5.84], [13.19, 6.89, 5.59], [3.42, 6.98, 1.86], [12.98, 5.1, 3.84], [7.32, 9.43, 11.2], [6.42, 0.48, 2.91], [9.37, 9.26, 12.48], [11.55, 13.45, 8.23], [11.53, 7.37, 9.61], [1.88, 8.04, 11.38], [8.7, 0.04, 7.27], [9.64, 0.71, 1.13], [4.12, 7.36, 10.72], [5.52, 12.64, 4.54], [5.71, 0.47, 13.47], [11.79, 13.55, 0.5], [1.67, 13.24, 13.87], [11.89, 3.74, 0.6], [11.28, 9.63, 10.83], [5.83, 6.39, 1.72], [4.25, 3.82, 9.29], [11.21, 6.51, 7.17], [1.17, 8.42, 4.86], [1.24, 2.29, 11.43], [13.46, 13.09, 12.66], [9.6, 3.21, 1.51], [8.13, 0.81, 13.19], [11.89, 8.68, 4.17], [0.82, 7.62, 13.78]], "Sb": [[8.92, 7.37, 6.01], [13.45, 10.45, 12.21], [4.51, 13.46, 11.24], [9.01, 5.62, 3.67], [6.95, 12.01, 10.52], [1.01, 12.51, 2.47], [7.42, 11.58, 7.7], [7.86, 8.04, 9.03], [10.86, 3.82, 7.24], [6.69, 6.16, 13.16], [0.21, 6.85, 9.58], [1.4, 3.94, 3.24], [4.8, 5.41, 7.11], [7.65, 5.31, 9.88], [10.39, 7.61, 2.09], [11.98, 9.8, 6.68], [10.86, 3.53, 4.38], [5.34, 8.67, 12.75], [9.86, 1.3, 9.39], [1.11, 5.51, 7.22], [4.52, 2.83, 13.89], [11.64, 3.35, 11.88], [13.67, 3.11, 7.67], [5.59, 8.91, 4.89], [2.11, 10.65, 6.14], [10.2, 5.7, 11.23], [10.36, 11.08, 8.77], [9.71, 10.76, 2.35], [3.71, 10.84, 3.72], [9.37, 13.25, 11.4], [13.53, 11.96, 5.51], [1.62, 10.55, 10.31], [7.77, 4.89, 7.0], [4.4, 2.62, 2.76]], "Se": [[3.19, 11.69, 12.73], [3.89, 5.02, 11.31], [12.5, 5.97, 1.59], [0.32, 2.17, 5.26], [12.06, 11.34, 1.36], [10.69, 13.62, 6.0], [13.92, 9.23, 2.94], [3.13, 7.01, 4.25], [2.76, 0.22, 3.41], [5.04, 12.99, 7.08], [7.31, 10.98, 4.79], [8.6, 3.19, 13.11], [2.01, 5.43, 0.72], [4.55, 9.67, 7.7], [8.91, 13.31, 2.95], [8.63, 11.02, 13.94], [13.88, 13.13, 7.84], [2.51, 2.12, 9.39], [7.56, 1.59, 5.85], [5.46, 12.85, 1.24], [6.1, 2.09, 9.41], [6.83, 8.39, 2.49], [2.66, 8.98, 0.86], [13.56, 0.63, 10.81], [0.35, 9.21, 8.31], [13.14, 0.61, 2.31], [0.09, 4.43, 11.51], [6.1, 4.59, 3.31], [3.82, 2.43, 6.09]]}}, "density": {"method": "The volume that VASP's r²SCAN+rVV10 gave after the learned potential's quench.", "known_error": "It was about 4% under the measured density in 32 chalcogenide glasses and films.", "g_per_cm3": 5.42}, "thermal_conductivity": {"method": "Calculated by the harmonic theory of Allen and Feldman, in r²SCAN+rVV10 without spin, by our plane-wave PAW DFT code. That relaxed the cell's atoms again at its volume, to 0.003 eV/Å, and found its force constants by perturbation theory, at 300 eV and Γ. They were interpolated to 4×4×4 wavevectors. The long-ranged forces of the Born charges are left out in this cell, where the filled and empty levels at that k-point, which may be a defect's, lie within 0.5 eV, and the levels there are smeared by 0.05 eV. A mode's diffusivity sums its couplings to the others by the heat flux, and we gave that sum's delta function a Gaussian's standard deviation of 0.4 meV, which is four spacings of the lower half of the modes. The modes have Bose–Einstein statistics, and the structure is frozen at every temperature. Anharmonicity, the long free paths of sound waves, any electrons' heat and a film's interfaces are left out.", "known_error": "It usually reads low, and it failed its check on changes. For about 35 chalcogenide glasses and films at room temperature, it gave a median of about 0.75 of the measured value, and 0.6 to 1.15 for eight in ten. Most bulk selenides read about 0.7, as did Ge₂Sb₂Te₅, the best-measured film, while one laboratory's films and two Te-rich glasses mostly read high. It followed the changes among bulk Ge–Ga–Se glasses, but among like tellurides it did worse than assuming none. Other temperatures are unchecked, and many such glasses soften or crystallise below 600 K.", "at_300_k_w_per_m_k": 0.19, "along_x_y_and_z_at_300_k_w_per_m_k": [0.203, 0.181, 0.185], "by_temperature_w_per_m_k": {"100 K": 0.173, "150 K": 0.183, "200 K": 0.187, "250 K": 0.189, "300 K": 0.19, "400 K": 0.191, "500 K": 0.191, "600 K": 0.191}}, "run_times": ["r²SCAN+rVV10 relaxation, perturbation theory and Allen–Feldman sums in our DFT code (97 atoms): 854 s on 16 vCPUs (AMD EPYC)."]}